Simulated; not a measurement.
{"defect": "a vacancy of O", "passivant": "2 F", "place": "1.6 Å into the amorphous SiO₂ from interface 1, amorphous InGaZnO₄ under amorphous SiO₂", "stack": "amorphous SiO₂ on amorphous InGaZnO₄", "series": ["the passivants of one O vacancy (at O105, a vacancy of O) in a stack of amorphous SiO₂ on amorphous InGaZnO₄, by the passivant", "2 F at the O vacancy of amorphous SiO₂ in a stack of amorphous SiO₂ on amorphous InGaZnO₄, by its depth at interface 1, amorphous InGaZnO₄ under amorphous SiO₂"], "model": "The clean cell has 245 atoms and is 11.0 × 11.0 Å in the plane. It repeats 14 Å of amorphous InGaZnO₄ and 12 Å of amorphous SiO₂, with no vacuum. The periodic stack has 14 Å of amorphous InGaZnO₄ and 12 Å of amorphous SiO₂, with two abrupt interfaces and no hydrogen. Both glasses were melted and quenched together, with walls to keep their cations from mixing, on the learned potential NEP89, and then annealed on the learned potential PET-MAD, while a restraint kept the layers from polarising along the normal. This one was chosen from 8 that r²SCAN relaxed, by their energies, gaps, built-in fields and odd coordinations. r²SCAN aged it by keeping whichever of 644 local disturbances lowered it, and relaxed its atoms and its period at a fixed area. The disorder of so small a cell leaves a built-in field of about 0.6 V/nm in the amorphous SiO₂, in r²SCAN. It is one model of many possible local structures.", "method": "Plane-wave PAW DFT in our DFT code, with waves that fade out about a cutoff of 510 eV and end at 561, the one k-point (¼, ¼, ¼) and 0.01 eV of Gaussian smearing. The meta-GGA r²SCAN and the screened hybrid HSE06 each relaxed all the atoms, at a fixed lattice. The learned potential PET-MAD, which knows no charge, relaxed 56 starts of the bare defect and 56 with the passivant, and proposed their forms. Rough neutral single points, and then the relaxed states' orbitals, suggested which charges could be stable with the Fermi level between about -0.5 and 4.2 eV on HSE06's scale below. No charge past ±4 was tried, nor past ±2 in a cell that differs from the clean one only by an O atom or an added H. r²SCAN relaxed the likeliest forms, and any that were built by rule, with the charge +2, +1 or 0 when bare and +2, +1 or 0 with the passivant. In each charge that the bare defect or the passivated one held, it also relaxed any new form among the lowest two that another learned potential found from those forms and 32 or more distortions. For the bare and the passivated defect that search had two rounds, whose starts and forms are counted together, repeats included. The second had more and other distortions, and handed up to twice as many forms to r²SCAN. HSE06 relaxed the lowest of them, and further starts. Each charge's lowest state was then solved again with a free spin and a search for lower electronic states. A charge counts only if it stays at the defect, and its periodic images are removed by this study's own solution of Komsa and Pasquarello's model for layered dielectrics. The single points are only of the charges that HSE06 holds. So small a cell can't show a shallow level. A layer's band edges are calculated apart, in the same functional on a k-mesh, and lined up by the potential at its inner atoms. They are the bulk material's, and lack a thin layer's confinement, though a monolayer's are those of the lone sheet. A crystal's have r²SCAN's shift from spin–orbit coupling, which nothing else has, and a glass's lie in the tails of its bands. No energy has vibrations or temperature.", "known_errors": "Against 10 measured activation energies of H₂'s reaction with dangling bonds and of the H's loss, with zero-point terms, HSE06 was 0.35 eV off on average (16% of their size). That missed our marks, but beat predicting no change between like cases. The others' mean misses were: HISS 0.36 eV (17%), r²SCAN 0.39 eV (18%). At the Si and Ge of a channel, its barriers counted from H₂ in the gas were on average 0.33 eV too low (21%), and its energies to free an H atom 0.48 eV too high (18%). Some of the measured barriers count from H₂ dissolved in the oxide, which could move that first error by 0.1 eV (6%) either way. Those are all in Si, SiGe, SiC or SiO₂, and no other material's, passivant's or step's energy was checked. r²SCAN's anharmonic X–H stretches were on average 2.6% from 12 measured ones, some of them on free surfaces. That failed our check, as it did no better between like cases than predicting no change. Against 10 measured levels of dangling bonds at Si and SiC under SiO₂, HSE06 was 0.58 eV off on average (28% of the gap). That failed our check, as it did no better between like cases than predicting no change. On Si its +1/0 levels were on average 0.31 eV too low (28%), and its 0/−1 levels 0.13 eV too high (12%). On SiC those of a C adatom over a second-layer C, which may not be the measured centre, were 2.01 eV too high (62%). Against 46 measured levels of main-group defects in bulk crystals, placed in the middle of such stacks' channels, HSE06 gave a value for 43, and was 0.13 eV off on average (7% of the gap). That missed our marks, but beat predicting no change between like cases. Against 24 measured levels of transition metals placed likewise, HSE06 was 0.18 eV off on average (13% of the gap). That passed our check. Against 9 measured levels in insulators, which are less surely assigned, HSE06 gave a value for 7, and was 0.54 eV off on average (8% of the insulator's calculated gap), mostly too low. That missed our marks, but beat predicting no change between like cases. Against 36 measured valence offsets at insulators, HSE06 was 0.73 eV off on average (36% of their size), mostly too low. That missed our marks, but beat predicting no change between like cases. HSE06's isotropic hyperfine couplings were a median of 22% from 9 measured ones. That missed our marks, but beat predicting no change between like cases. This stack's HSE06 barrier for holes from amorphous InGaZnO₄ into amorphous SiO₂, as a mean over its interfaces, is 0.81 eV (51%) under one laboratory's measurement. A 4×4 k-mesh moved r²SCAN's formation energies of seven defects by up to 0.03 eV (about 1%) in a stack on Si that is 12 Å wide, and a Si vacancy's by 0.18 eV (about 5%) in one of 11 Å. The search for forms had one round unless the method says two, and it can miss a lower one, above all in a glass. After one round, a harder search put some charge over 0.1 eV lower in r²SCAN in 18 of 70 random defects, by 0.55 eV on average (19% of those formation energies) and up to 1.3. After two, a third round did so in 8 of 50 others, by 0.47 eV on average (23% of those formation energies) and up to 1.0. A state with fewer than two unpaired electrons had our DFT code's light search for lower electronic states, and its standard one lowered none of 180 such states. In 139 defects, VASP's r²SCAN levels on the same structures differed by 0.02 eV on average (0.8% of the first layer's HSE06 gap). In 73 cases drawn at random, a wider search from another seed found a passivated form over 0.1 eV lower in r²SCAN for 21, by up to 3.44 eV (74% of its binding energy). In 69 cases, VASP's r²SCAN binding energy on the same structures differed by 0.03 eV on average (0.5%).", "notes": ["The lone interstitial: In HSE06's charge −1 it brings the new bonds In21–O82 and Si166–F246. Charge +1 is lower in part of the gap, with holes in a new bond between two of the stack's anions beside the F.", "Bare: In r²SCAN charge +1 lies 1.33 eV lower, by its relaxation alone, once the defect has moved to a site nearby, which isn't counted here.", "Bare: The defect may have further levels in its own layer's wider gap, since a charge whose orbital lies in the bands of amorphous InGaZnO₄ can't be kept on it here.", "Bare: At a level outside the gap of amorphous InGaZnO₄, one of the two charges would in time give its carrier to those bands. It stays at the defect here, since this thin cell's gap is wider or its own atoms hold it.", "With the passivant: Other charges were tried only in r²SCAN, which gave none that HSE06 took up. This cell can't show a shallow level.", "With the passivant: The defect may have further levels in its own layer's wider gap, since a charge whose orbital lies in the bands of amorphous InGaZnO₄ can't be kept on it here."], "conventions": "Edges, levels and orbitals count from each functional's own valence edge of amorphous InGaZnO₄, where that layer comes nearest to the bare defect, though a lone interstitial inside that layer counts from the edge at its own place. A built-in field makes that edge vary with depth, which moves any energy that changes the charge. A binding energy is what it takes to remove the passivant, and a reaction energy is negative where passivation gives energy off. An energy at an edge or at mid-gap has the Fermi level there in amorphous InGaZnO₄, and each defect in its lowest held charge. Atoms keep their numbers in the clean stack, added ones follow those, and z runs across the layers. Each near atom is at its periodic image nearest the defect, so a bond may cross the cell's edge. An IAO charge is an atom's charge in our DFT code's intrinsic atomic orbitals.", "band_edges_eV": {"HSE06": {"amorphous InGaZnO₄": {"valence": 0.0, "conduction": 2.62}, "amorphous SiO₂": {"valence": -0.48, "conduction": 6.99}}, "HISS": {"amorphous InGaZnO₄": {"valence": 0.0, "conduction": 3.55}, "amorphous SiO₂": {"valence": -0.62, "conduction": 7.92}}, "TASK": {"amorphous InGaZnO₄": {"valence": 0.0, "conduction": 2.47}, "amorphous SiO₂": {"valence": -0.69, "conduction": 7.81}}, "r²SCAN": {"amorphous InGaZnO₄": {"valence": 0.0, "conduction": 1.51}, "amorphous SiO₂": {"valence": -0.5, "conduction": 5.86}}}, "binding_energy_eV": {"against 2 free F atoms": {"with both in charge 0": {"HSE06": 9.98, "HISS": 10.34, "r²SCAN": 10.61}, "at the valence edge": {"HSE06": 3.65, "HISS": 2.77, "r²SCAN": 6.18}, "at mid-gap": {"HSE06": 6.27, "HISS": 6.32, "r²SCAN": 7.69}, "at the conduction edge": {"HSE06": 8.89, "HISS": 9.87, "r²SCAN": 9.2}}, "against 2 separate atoms of interstitial F, as found at one place 3.8 Å into the amorphous SiO₂": {"at the valence edge, with that as the fluoride ion": {"HSE06": 3.28, "r²SCAN": 3.3}, "at mid-gap, with that as the fluoride ion": {"HSE06": 3.28, "r²SCAN": 3.3}, "at the conduction edge, with that as the fluoride ion": {"HSE06": 3.28, "r²SCAN": 3.3}, "at the valence edge, with that in its lowest charge, which in HSE06 is +1": {"HSE06": 0.49, "r²SCAN": 3.3}}}, "reaction_energy_at_mid-gap_eV": {"exchanging atoms with F₂ molecules": {"HSE06": -4.72, "HISS": -5.02, "r²SCAN": -5.98}, "from 2 HF, giving off H₂": {"HSE06": 1.09, "HISS": 1.06, "r²SCAN": -0.34}}, "effect on the gap of amorphous InGaZnO₄": {"bare, it has the charge +2 across the gap, as a fixed charge or an ionised donor; with the passivant, it is neutral across the gap": ["HSE06", "HISS", "r²SCAN"]}, "lowest_held_charges_as_the_Fermi_level_rises_through_that_gap": {"bare": {"HSE06": ["+2"], "HISS": ["+2"], "TASK": ["+2", "0"], "r²SCAN": ["+2"]}, "passivated": {"HSE06": ["0"], "HISS": ["0"], "r²SCAN": ["0"]}}, "charge_transition_levels_eV": {"bare": {"+2/+1, which are never the lowest together in HSE06": {"HSE06": 5.02, "HISS": 5.76, "TASK": 3.67, "r²SCAN": 3.9}, "+2/0": {"HSE06": 3.17, "HISS": 3.79, "TASK": 2.11, "r²SCAN": 2.22}, "+1/0, which are never the lowest together in HSE06": {"HSE06": 1.32, "HISS": 1.82, "TASK": 0.55, "r²SCAN": 0.54}}, "passivated": "No deep level was found."}, "agreement_of_the_functionals": {"spread_of_the_binding_energy_at_mid-gap": "1.42 eV, or 23% of HSE06's binding energy", "all_give_the_reaction_with_the_elements_one_sign": true, "all_give_one_effect_on_the_gap": true}, "bare_at_mid-gap_in_HSE06": [{"charge": "+2", "net_spin_moment_mu_B": 0, "atoms": [{"atom": "Si174", "bonds_angstrom": {"O116": 1.56, "O243": 1.568, "O244": 1.67, "O207": 1.736}, "bond_angles_degrees": [87.2, 101.4, 111.1, 115.1, 118.9, 120.4], "iao_charge": 1.78, "iao_charge_in_the_clean_stack": 1.8}, {"atom": "Si149", "bonds_angstrom": {"O194": 1.606, "O200": 1.613, "O107": 1.628, "O176": 1.65}, "bond_angles_degrees": [99.2, 105.1, 109.3, 110.6, 115.1, 116.1], "iao_charge": 1.75, "iao_charge_in_the_clean_stack": 1.76}, {"atom": "Zn56", "bonds_angstrom": {"O63": 1.975, "O67": 2.017, "O130": 2.095, "O107": 2.168, "O194": 2.193}, "iao_charge": 1.55, "iao_charge_in_the_clean_stack": 1.55}, {"atom": "Ga11", "bonds_angstrom": {"O61": 1.808, "O178": 1.845, "O65": 1.864, "O205": 1.873}, "bond_angles_degrees": [86.4, 97.6, 101.2, 116.2, 117.9, 129.6], "iao_charge": 1.08, "iao_charge_in_the_clean_stack": 1.05}, {"atom": "O176", "bonds_angstrom": {"Si149": 1.65, "Si147": 1.657}, "bond_angles_degrees": [144.0], "iao_charge": -0.91, "iao_charge_in_the_clean_stack": -0.86}, {"atom": "In25", "bonds_angstrom": {"O83": 2.045, "O188": 2.059, "O203": 2.108, "O202": 2.122, "O123": 2.148}, "iao_charge": 1.19, "iao_charge_in_the_clean_stack": 1.19}, {"atom": "O184", "bonds_angstrom": {"Si151": 1.6, "Zn52": 1.988, "In30": 2.306}, "bond_angles_degrees": [99.2, 117.4, 137.6], "iao_charge": -0.98, "iao_charge_in_the_clean_stack": -1.01}, {"atom": "In30", "bonds_angstrom": {"O127": 2.028, "O107": 2.04, "O123": 2.129, "O184": 2.306, "O244": 2.332}, "iao_charge": 1.33, "iao_charge_in_the_clean_stack": 1.3}], "distances_across_the_defect_angstrom": {"Si149–Zn56": 2.85, "Si174–Zn56": 3.97, "Si174–Si149": 4.84}, "new_bonds_angstrom": {"Ga9–O231": 2.12, "In30–O184": 2.31, "In30–O244": 2.33, "Zn49–O61": 2.09, "Zn49–O202": 2.13, "Zn53–O123": 2.06, "Zn54–O108": 2.17, "Zn56–O107": 2.17, "Si149–O176": 1.65, "Si174–O207": 1.74}, "broken_bonds_angstrom": {"Ga11–O176": 3.26, "In25–O184": 2.7, "In30–O176": 3.27, "Zn49–O100": 3.2, "Zn49–O178": 2.78, "Zn53–O207": 2.33, "Zn54–O61": 3.5}, "largest_move_of_a_host_atom_angstrom": {"within 5 Å": 1.6, "beyond": 0.99}, "included_correction_for_periodic_images_eV": 0.31}], "passivated_in_HSE06": [{"charge": "0", "net_spin_moment_mu_B": 0, "atoms": [{"atom": "F246", "bonds_angstrom": {"Si149": 1.604}, "iao_charge": -0.55}, {"atom": "F247", "bonds_angstrom": {"Si174": 1.578}, "iao_charge": -0.53}, {"atom": "Si174", "bonds_angstrom": {"F247": 1.578, "O116": 1.608, "O243": 1.61, "O244": 1.62}, "bond_angles_degrees": [101.3, 105.2, 109.1, 110.1, 112.9, 118.1], "iao_charge": 1.84, "iao_charge_in_the_clean_stack": 1.8}, {"atom": "Si149", "bonds_angstrom": {"O194": 1.563, "O200": 1.593, "F246": 1.604, "O107": 1.623}, "bond_angles_degrees": [103.2, 105.4, 108.2, 110.3, 111.2, 117.7], "iao_charge": 1.79, "iao_charge_in_the_clean_stack": 1.76}, {"atom": "Zn56", "bonds_angstrom": {"O130": 1.972, "O63": 1.976, "O67": 2.048, "O107": 2.08}, "bond_angles_degrees": [89.1, 89.5, 99.2, 113.2, 117.2, 137.2], "iao_charge": 1.55, "iao_charge_in_the_clean_stack": 1.55}, {"atom": "In36", "bonds_angstrom": {"O209": 2.08, "O63": 2.107, "O243": 2.124, "O85": 2.175, "O66": 2.185}, "iao_charge": 1.24, "iao_charge_in_the_clean_stack": 1.23}, {"atom": "O130", "bonds_angstrom": {"Ga14": 1.821, "Zn56": 1.972, "In37": 2.293}, "bond_angles_degrees": [91.3, 107.3, 130.6], "iao_charge": -0.93, "iao_charge_in_the_clean_stack": -0.93}, {"atom": "Zn49", "bonds_angstrom": {"O203": 1.931, "O226": 2.013, "O61": 2.064, "O202": 2.081}, "bond_angles_degrees": [81.2, 91.7, 96.6, 103.5, 129.3, 136.8], "iao_charge": 1.54, "iao_charge_in_the_clean_stack": 1.52}], "distances_across_the_defect_angstrom": {"Si149–Zn56": 2.67, "Si174–Zn56": 3.34, "Si174–Si149": 3.71}, "new_bonds_angstrom": {"Ga9–O231": 2.23, "In37–O130": 2.29, "Zn49–O61": 2.06, "Zn49–O202": 2.08, "Zn53–O123": 2.15, "Zn54–O108": 2.26, "Zn56–O107": 2.08, "Si149–F246": 1.6, "Si174–F247": 1.58}, "broken_bonds_angstrom": {"In36–O130": 2.72, "Zn49–O100": 3.04, "Zn49–O178": 2.82, "Zn54–O61": 3.04, "Zn56–O194": 3.12}, "largest_move_of_a_host_atom_angstrom": {"within 5 Å": 1.68, "beyond": 0.85}, "included_correction_for_periodic_images_eV": 0.0, "near_atoms_angstrom": {"F247": [0.58, -0.77, 0.55], "F246": [-0.54, 1.23, -0.13], "Si149": [-1.81, 0.27, -0.27], "O107": [-1.31, -0.87, -1.3], "Si174": [1.24, -1.83, -0.42], "Zn56": [-0.16, 0.52, -2.34], "O200": [-2.31, -0.21, 1.17], "O243": [1.46, -1.41, -1.96], "O63": [1.66, 1.28, -2.22], "O244": [0.3, -3.14, -0.33], "O194": [-2.9, 1.13, -0.98], "O177": [1.64, 2.91, -0.19], "O116": [2.68, -2.04, 0.27], "O67": [-1.19, 2.22, -2.82], "O97": [3.04, -0.35, 2.32], "Si165": [2.08, 2.77, -1.76], "O179": [-0.8, 3.77, 0.6], "Si161": [3.03, -1.91, 1.83], "Si175": [0.83, 3.91, 0.77], "In36": [2.65, -0.25, -3.28], "O130": [0.15, 0.18, -4.26], "O197": [1.93, -2.7, 2.71], "Zn52": [-0.79, 3.99, -1.98], "Ga14": [-0.75, -1.35, -4.69], "O66": [4.59, -0.21, -2.27], "In37": [-0.3, 2.37, -4.77], "O85": [2.7, -2.12, -4.39], "O61": [-2.57, -1.43, -4.99], "O209": [3.7, 0.94, -4.64], "O202": [-2.92, -4.36, -3.62], "Zn49": [-3.47, -3.27, -5.29], "O203": [-1.83, -4.03, -5.97], "O226": [-5.35, -3.98, -5.42]}}], "higher_forms_with_the_passivant": {"charge 0": {"r²SCAN": [{"eV_higher": 0.23, "net_spin_moment_mu_B": 0, "new_bonds_angstrom": {"Ga9–O231": 2.26, "Zn49–O61": 2.08, "Zn49–O202": 2.11, "Zn53–O123": 2.22, "Zn54–O108": 2.22, "Zn56–O107": 2.13, "Si149–F247": 1.59, "Si174–F246": 1.59}, "broken_bonds_angstrom": {"Ga20–O242": 2.73, "Zn49–O100": 3.03, "Zn49–O178": 2.7, "Zn54–O61": 3.08}}, {"eV_higher": 0.43, "net_spin_moment_mu_B": 0, "new_bonds_angstrom": {"Si149–F246": 1.62, "Si174–F247": 1.6}}, {"eV_higher": 0.58, "net_spin_moment_mu_B": 0, "new_bonds_angstrom": {"Ga11–F247": 2.07, "Ga14–F247": 2.02, "Zn49–O61": 2.16, "Si149–F246": 1.82, "Si174–F246": 1.74}}, {"eV_higher": 0.67, "net_spin_moment_mu_B": 0, "new_bonds_angstrom": {"Ga9–O231": 2.18, "Ga14–F247": 1.98, "Zn49–O61": 2.05, "Zn49–O202": 2.28, "Zn53–O123": 2.24, "Zn56–F247": 2.07, "Si149–F246": 1.82, "Si174–F246": 1.74}, "broken_bonds_angstrom": {"Ga20–O242": 2.62, "Zn49–O100": 2.79, "Zn49–O178": 2.73}}, {"eV_higher": 1.13, "net_spin_moment_mu_B": 0, "new_bonds_angstrom": {"Zn52–F247": 1.95, "Zn56–F247": 2.06, "Si149–F246": 1.84, "Si174–F246": 1.74}}]}}, "charges_tried_and_not_held_with_the_passivant": {"r²SCAN": {"+2": "a hole lay in the stack's own filled states, wholly or in part", "+1": "a hole lay in the stack's own filled states, wholly or in part"}}, "binding_energy_in_a_second_code_eV": {"about": "r²SCAN single points on the same structures, against 2 free F atoms, with both cells in charge 0 and no correction for their images.", "VASP 6.6.1": 10.55, "our DFT code": 10.61}, "run_times": ["r²SCAN relaxation in our DFT code, 63 runs (244 to 246 atoms): 80 to 1,018 s each on 16 vCPUs (AMD EPYC, Intel Xeon).", "search of the defect's forms with the learned potential PET-MAD, 6 runs (244 to 246 atoms): 251 to 590 s each on 16 vCPUs (AMD EPYC, Intel Xeon).", "r²SCAN single point with a search for lower states in our DFT code, 10 runs (244 to 246 atoms): 123 to 373 s each on 16 vCPUs (AMD EPYC, Intel Xeon).", "r²SCAN rough single points on the proposed forms in our DFT code, 14 runs (244 to 246 atoms): 39 to 169 s each on 16 vCPUs (AMD EPYC, Intel Xeon).", "relaxations with a learned potential, and not DFT, 13 runs (244 to 246 atoms): 4 to 17 s each on one shared H100.", "HSE06 relaxation in our DFT code, 6 runs (244 to 246 atoms): 16 to 31 s each on one H200.", "HSE06 single point with a search for lower states in our DFT code, 8 runs (244 to 246 atoms): 33 to 50 s each on one H200.", "HSE06 relaxation in our DFT code, 3 runs (244 to 246 atoms): 19 to 69 s each on one H100.", "HISS single point with a search for lower states in our DFT code, 4 runs (244 to 246 atoms): 48 to 63 s each on one H200.", "HISS single point with a search for lower states in our DFT code (244 atoms): 62 s on one H100.", "TASK single point with a search for lower states in our DFT code, 4 runs (244 to 245 atoms): 119 to 280 s each on 16 vCPUs (AMD EPYC)."]}